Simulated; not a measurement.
{"material": "β-Al₀.₇₅In₀.₅Ga₀.₇₅O₃/β-In₀.₂₅Ga₁.₇₅O₃ on β-In₀.₂₅Ga₁.₇₅O₃(−201)", "family": "junctions of β-Ga₂O₃'s alloys", "design": {"substrate": "beta-In0.25Ga1.75O3", "face": "-201", "first": "beta-Al0.75In0.5Ga0.75O3", "second": "beta-In0.25Ga1.75O3"}, "junction": "β-Al₀.₇₅In₀.₅Ga₀.₇₅O₃/β-In₀.₂₅Ga₁.₇₅O₃ on β-In₀.₂₅Ga₁.₇₅O₃(−201)", "structure": "β-gallia", "substrate": "β-In₀.₂₅Ga₁.₇₅O₃", "face": "(−201)", "method": {"program": "dft", "version": "0.2.0 for most permittivities and relaxations of superlattices", "settings": "PAW at 520 eV. Each layer is relaxed in r²SCAN as a strained bulk crystal. Its band edges are those of a dielectric-dependent hybrid, which is PBE0 with its share of exact exchange set once to the inverse of the layer's electronic permittivity in r²SCAN. r²SCAN adds the shifts from a finer k-mesh and from spin–orbit coupling. The potentials at the atoms of an r²SCAN superlattice line up the two layers, whose middles are held while the interfaces relax, and the barriers are the mean of its two interfaces'."}, "check_against_measurements": {"summary": "The barrier for electrons was compared with 10 measured junctions of β-(Al,Ga)₂O₃ on β-Ga₂O₃ (Bhuiyan et al., 2020, 2021 and 2023; Wakabayashi et al., 2018), each a valence offset from photoemission plus measured gaps, with up to 52% Al, which was rounded to eighths. Its mean error was 0.07 eV in a value and 0.12 eV in a change between two junctions, but nine of the ten come from one laboratory and are uncertain by 0.15 to 0.2 eV, and four are on (100), which isn't offered here since its calculated value depends by up to 0.2 eV on where the alloy's cell is cut. The barrier for holes, on which the type of alignment rests, failed its check, and the face's effect, alloys with In or more Al, other substrates and the gaps are unchecked.", "properties": {"barrier for electrons": {"bar": "met", "least_change_taken_as_resolved": "0.2 eV"}}, "failed": {"barrier for holes": "an error in a change of 0.133 eV, against a bar of 0.06 and 0.125 for predicting no change"}}, "warnings": "An alloy is one small ordered cell, the interfaces are undoped, and the atoms don't vibrate. Whether a layer could be grown, or would relax its strain, separate or take another structure, is untested.", "definitions": "The barrier for electrons is the second layer's conduction edge less the first's, and that for holes is the first's valence edge less the second's. Of the four methods, the last is the result, and the only one that the check against measurements speaks of. The substrate only sets the lattice in the plane. Strain is positive under tension, against a lattice that in an alloy is interpolated linearly between calculated ones.", "barriers_from_the_first_layer_into_the_second_eV": {"r²SCAN": {"electrons": -0.306, "holes": 0.252}, "HSE06": {"electrons": -0.243, "holes": 0.254}, "dielectric-dependent hybrid": {"electrons": -0.314, "holes": 0.115}, "that hybrid with spin–orbit coupling": {"electrons": -0.314, "holes": 0.114}}, "calculated_alignment": "staggered (type II)", "layers": [{"material": "β-Al₀.₇₅In₀.₅Ga₀.₇₅O₃", "is_an_ordered_model_of_an_alloy": true, "strains_along_the_cell_vectors_in_the_plane_percent": [-0.35, 0.06], "principal_strains_in_the_plane_percent": [-0.35, 0.06], "strain_along_the_growth_percent": 0.36, "mean_bonds_A": {"In–O": 2.139, "Al–O": 1.976, "Al–O in tetrahedra": 1.802, "Ga–O in tetrahedra": 1.841}, "electronic_permittivity_r2scan": 3.53, "share_of_exact_exchange": 0.283, "orbitals_of_the_edges_r2scan": {"valence": {"O 2p": 0.97, "Al 3p": 0.011, "Ga 4p": 0.005}, "conduction": {"O 2s": 0.272, "O 2p": 0.106, "In 5s": 0.234, "In 5p": 0.016, "Al 3s": 0.092, "Al 3p": 0.006, "Ga 4s": 0.268, "Ga 4p": 0.006}}, "gap_eV": {"r²SCAN": 2.836, "HSE06": 3.905, "dielectric-dependent hybrid": 4.955, "that hybrid with spin–orbit coupling": 4.957}, "structure_before_relaxing_A": {"symbols": ["O", "O", "O", "O", "O", "O", "O", "O", "O", "O", "O", "O", "In", "Al", "In", "Al", "Al", "Ga", "Ga", "Ga"], "cell": [[14.995654, 0.0, 0.0], [0.0, 3.086, 0.0], [3.458901, 0.0, 4.715512]], "positions": [[3.34483, 0.0, 1.023266], [10.842656, 1.543, 1.023266], [13.282329, 0.0, 1.037413], [5.784502, 1.543, 1.037413], [8.354453, 0.0, 1.249611], [15.85228, 1.543, 1.249611], [10.100101, 0.0, 3.465901], [2.602275, 1.543, 3.465901], [5.172225, 0.0, 3.678099], [12.670052, 1.543, 3.678099], [15.109725, 0.0, 3.692246], [7.611898, 1.543, 3.692246], [5.119276, 0.0, 0.028293], [12.617103, 1.543, 0.028293], [13.335279, 0.0, 4.687219], [5.837452, 1.543, 4.687219], [14.977722, 0.0, 1.815472], [7.479895, 1.543, 1.815472], [3.476833, 0.0, 2.90004], [10.97466, 1.543, 2.90004]]}, "structure_after_relaxing_A": {"symbols": ["O", "O", "O", "O", "O", "O", "O", "O", "O", "O", "O", "O", "In", "Al", "In", "Al", "Al", "Ga", "Ga", "Ga"], "cell": [[14.995654, 0.0, 0.0], [0.0, 3.086, 0.0], [3.489159, 0.0, 4.728295]], "positions": [[3.13305, 0.0, 1.076673], [11.129319, 1.543, 1.000967], [13.474858, -0.0, 0.926177], [5.744992, 1.543, 1.18416], [8.278864, 0.0, 1.333256], [15.794473, 1.543, 1.270733], [10.196354, -0.0, 3.370243], [2.637348, 1.543, 3.489944], [5.065518, 0.0, 3.838587], [12.720518, 1.543, 3.550501], [15.330697, -0.0, 3.600202], [7.37002, 1.543, 3.719038], [5.026321, 0.0, -0.010073], [12.798484, 1.543, -0.008359], [13.468658, -0.0, 4.714317], [5.688833, 1.543, 4.782168], [15.055419, -0.0, 1.793245], [7.411074, 1.543, 1.869715], [3.454588, 0.0, 2.931319], [11.06874, 1.543, 2.850135]]}}, {"material": "β-In₀.₂₅Ga₁.₇₅O₃", "is_an_ordered_model_of_an_alloy": true, "strains_along_the_cell_vectors_in_the_plane_percent": [0.0, 0.0], "principal_strains_in_the_plane_percent": [-0.0, 0.0], "strain_along_the_growth_percent": 0.03, "mean_bonds_A": {"In–O": 2.142, "Ga–O": 2.011, "Ga–O in tetrahedra": 1.848}, "electronic_permittivity_r2scan": 3.82, "share_of_exact_exchange": 0.262, "orbitals_of_the_edges_r2scan": {"valence": {"O 2p": 0.982, "Ga 4p": 0.007, "Ga 3d": 0.006}, "conduction": {"O 2s": 0.308, "O 2p": 0.014, "In 5s": 0.106, "Ga 4s": 0.559, "Ga 4p": 0.011}}, "gap_eV": {"r²SCAN": 2.783, "HSE06": 3.915, "dielectric-dependent hybrid": 4.756, "that hybrid with spin–orbit coupling": 4.757}, "structure_before_relaxing_A": {"symbols": ["O", "O", "O", "O", "O", "O", "O", "O", "O", "O", "O", "O", "In", "Ga", "Ga", "Ga", "Ga", "Ga", "Ga", "Ga"], "cell": [[14.995654, 0.0, 0.0], [0.0, 3.086, 0.0], [3.46135, 0.0, 4.729733]], "positions": [[3.345361, 0.0, 1.026352], [10.843188, 1.543, 1.026352], [13.282868, 0.0, 1.040541], [5.785041, 1.543, 1.040541], [8.355102, 0.0, 1.253379], [15.852929, 1.543, 1.253379], [10.101902, 0.0, 3.476354], [2.604075, 1.543, 3.476354], [5.174136, 0.0, 3.689192], [12.671963, 1.543, 3.689192], [15.111643, 0.0, 3.703381], [7.613816, 1.543, 3.703381], [5.11929, 0.0, 0.028378], [12.617117, 1.543, 0.028378], [13.337713, 0.0, 4.701355], [5.839886, 1.543, 4.701355], [14.978665, 0.0, 1.820947], [7.480838, 1.543, 1.820947], [3.478339, 0.0, 2.908786], [10.976166, 1.543, 2.908786]]}, "structure_after_relaxing_A": {"symbols": ["O", "O", "O", "O", "O", "O", "O", "O", "O", "O", "O", "O", "In", "Ga", "Ga", "Ga", "Ga", "Ga", "Ga", "Ga"], "cell": [[14.995654, 0.0, 0.0], [0.0, 3.086, 0.0], [3.481851, 0.0, 4.731256]], "positions": [[3.206685, -0.0, 1.059394], [10.903146, 1.543, 0.997963], [13.280183, -0.0, 1.02944], [5.880425, 1.543, 1.167697], [8.443379, 0.0, 1.260191], [15.778235, 1.543, 1.264427], [10.295207, 0.0, 3.406928], [2.577216, 1.543, 3.489884], [5.056504, -0.0, 3.746156], [12.752542, 1.543, 3.714278], [15.132689, -0.0, 3.696684], [7.507068, 1.543, 3.657412], [5.129507, -0.0, -0.009239], [12.626587, 1.543, 0.000212], [13.410438, 0.0, 4.715072], [5.731563, 1.543, 4.720733], [14.944267, -0.0, 1.82943], [7.576245, 1.543, 1.7968], [3.408294, -0.0, 2.919248], [11.134867, 1.543, 2.84985]]}}], "superlattice": {"thicknesses_A": {"β-Al₀.₇₅In₀.₅Ga₀.₇₅O₃": 14.2, "β-In₀.₂₅Ga₁.₇₅O₃": 14.2}, "atoms_held": [1, 4, 7, 10, 13, 16, 19, 22, 25, 28, 31, 34, 37, 40, 43, 46, 49, 52, 55, 58, 61, 64, 67, 70, 73, 76, 79, 82, 85, 88, 91, 94, 97, 100, 103, 106, 109, 112, 115, 118], "structure_before_relaxing_A": {"symbols": ["O", "O", "O", "O", "O", "O", "O", "O", "O", "O", "O", "O", "O", "O", "O", "O", "O", "O", "O", "O", "O", "O", "O", "O", "O", "O", "O", "O", "O", "O", "O", "O", "O", "O", "O", "O", "In", "In", "In", "Al", "Al", "Al", "In", "In", "In", "Al", "Al", "Al", "Al", "Al", "Al", "Ga", "Ga", "Ga", "Ga", "Ga", "Ga", "Ga", "Ga", "Ga", "O", "O", "O", "O", "O", "O", "O", "O", "O", "O", "O", "O", "O", "O", "O", "O", "O", "O", "O", "O", "O", "O", "O", "O", "O", "O", "O", "O", "O", "O", "O", "O", "O", "O", "O", "O", "In", "In", "In", "Ga", "Ga", "Ga", "Ga", "Ga", "Ga", "Ga", "Ga", "Ga", "Ga", "Ga", "Ga", "Ga", "Ga", "Ga", "Ga", "Ga", "Ga", "Ga", "Ga", "Ga"], "cell": [[14.995654, 0.0, 0.0], [0.0, 3.086, 0.0], [5.917376, 0.0, 28.378653]], "positions": [[3.13305, 0.0, 1.076673], [6.622209, 0.0, 5.804968], [10.111368, 0.0, 10.533263], [11.129319, 1.543, 1.000967], [14.618478, 1.543, 5.729262], [3.111983, 1.543, 10.457557], [13.474858, 0.0, 0.926177], [1.968363, 0.0, 5.654472], [5.457522, 0.0, 10.382767], [5.744992, 1.543, 1.18416], [9.234151, 1.543, 5.912455], [12.72331, 1.543, 10.64075], [8.278864, 0.0, 1.333256], [11.768023, 0.0, 6.061551], [15.257182, 0.0, 10.789846], [0.798819, 1.543, 1.270733], [4.287978, 1.543, 5.999028], [7.777137, 1.543, 10.727323], [10.196354, 0.0, 3.370243], [13.685513, 0.0, 8.098538], [17.174672, 0.0, 12.826833], [2.637348, 1.543, 3.489944], [6.126507, 1.543, 8.218239], [9.615666, 1.543, 12.946534], [5.065518, 0.0, 3.838587], [8.554677, 0.0, 8.566882], [12.043836, 0.0, 13.295177], [12.720518, 1.543, 3.550501], [16.209677, 1.543, 8.278796], [4.703182, 1.543, 13.007091], [15.330697, 0.0, 3.600202], [3.824202, 0.0, 8.328497], [7.313361, 0.0, 13.056792], [7.37002, 1.543, 3.719038], [10.859179, 1.543, 8.447333], [14.348338, 1.543, 13.175628], [10.943697, 0.0, 28.36858], [8.51548, 0.0, 4.718222], [12.004639, 0.0, 9.446517], [18.71586, 1.543, 28.370294], [1.291989, 1.543, 4.719936], [4.781148, 1.543, 9.448231], [13.468658, 0.0, 4.714317], [16.957817, 0.0, 9.442612], [5.451322, 0.0, 14.170907], [5.688833, 1.543, 4.782168], [9.177992, 1.543, 9.510463], [12.667151, 1.543, 14.238758], [15.055419, 0.0, 1.793245], [3.548924, 0.0, 6.52154], [7.038083, 0.0, 11.249835], [7.411074, 1.543, 1.869715], [10.900233, 1.543, 6.59801], [14.389392, 1.543, 11.326305], [3.454588, 0.0, 2.931319], [6.943747, 0.0, 7.659614], [10.432906, 0.0, 12.387909], [11.06874, 1.543, 2.850135], [14.557899, 1.543, 7.57843], [3.051404, 1.543, 12.306725], [13.674162, 0.0, 15.244279], [17.156013, 0.0, 19.975535], [5.64221, 0.0, 24.706791], [6.374969, 1.543, 15.182848], [9.85682, 1.543, 19.914104], [13.338671, 1.543, 24.64536], [8.752006, 0.0, 15.214325], [12.233857, 0.0, 19.945581], [15.715708, 0.0, 24.676837], [16.347902, 1.543, 15.352582], [4.834099, 1.543, 20.083838], [8.31595, 1.543, 24.815094], [3.915202, 0.0, 15.445076], [7.397053, 0.0, 20.176332], [10.878904, 0.0, 24.907588], [11.250058, 1.543, 15.449312], [14.731909, 1.543, 20.180568], [18.21376, 1.543, 24.911824], [5.76703, 0.0, 17.591813], [9.248881, 0.0, 22.323069], [12.730732, 0.0, 27.054325], [13.044693, 1.543, 17.674769], [16.526544, 1.543, 22.406025], [20.008395, 1.543, 27.137281], [15.523981, 0.0, 17.931041], [19.005832, 0.0, 22.662297], [7.492029, 0.0, 27.393553], [8.224365, 1.543, 17.899163], [11.706216, 1.543, 22.630419], [15.188067, 1.543, 27.361675], [10.604512, 0.0, 17.881569], [14.086363, 0.0, 22.612825], [17.568214, 0.0, 27.344081], [17.974545, 1.543, 17.842297], [6.460742, 1.543, 22.573553], [9.942593, 1.543, 27.304809], [15.596984, 0.0, 14.175646], [4.083181, 0.0, 18.906902], [7.565032, 0.0, 23.638158], [8.09841, 1.543, 14.185097], [11.580261, 1.543, 18.916353], [15.062112, 1.543, 23.647609], [8.882261, 0.0, 18.899957], [12.364112, 0.0, 23.631213], [15.845963, 0.0, 28.362469], [16.19904, 1.543, 18.905618], [19.680891, 1.543, 23.636874], [8.167088, 1.543, 28.36813], [10.41609, 0.0, 16.014315], [13.897941, 0.0, 20.745571], [17.379792, 0.0, 25.476827], [18.043722, 1.543, 15.981685], [6.529919, 1.543, 20.712941], [10.01177, 1.543, 25.444197], [13.875771, 0.0, 17.104133], [17.357622, 0.0, 21.835389], [5.843819, 0.0, 26.566645], [6.60669, 1.543, 17.034735], [10.088541, 1.543, 21.765991], [13.570392, 1.543, 26.497247]]}, "structure_after_relaxing_A": {"symbols": ["O", "O", "O", "O", "O", "O", "O", "O", "O", "O", "O", "O", "O", "O", "O", "O", "O", "O", "O", "O", "O", "O", "O", "O", "O", "O", "O", "O", "O", "O", "O", "O", "O", "O", "O", "O", "In", "In", "In", "Al", "Al", "Al", "In", "In", "In", "Al", "Al", "Al", "Al", "Al", "Al", "Ga", "Ga", "Ga", "Ga", "Ga", "Ga", "Ga", "Ga", "Ga", "O", "O", "O", "O", "O", "O", "O", "O", "O", "O", "O", "O", "O", "O", "O", "O", "O", "O", "O", "O", "O", "O", "O", "O", "O", "O", "O", "O", "O", "O", "O", "O", "O", "O", "O", "O", "In", "In", "In", "Ga", "Ga", "Ga", "Ga", "Ga", "Ga", "Ga", "Ga", "Ga", "Ga", "Ga", "Ga", "Ga", "Ga", "Ga", "Ga", "Ga", "Ga", "Ga", "Ga", "Ga"], "cell": [[14.995654, 0.0, 0.0], [0.0, 3.086, 0.0], [5.917376, 0.0, 28.378653]], "positions": [[3.205673, 0.0, 1.065844], [6.622209, 0.0, 5.804968], [10.112199, 0.0, 10.519418], [10.988315, 1.543, 0.973959], [14.618478, 1.543, 5.729262], [3.108436, 1.543, 10.449598], [13.400171, -0.0, 0.966846], [1.968363, 0.0, 5.654472], [5.441354, -0.0, 10.363456], [5.873181, 1.543, 1.16326], [9.234151, 1.543, 5.912455], [12.70898, 1.543, 10.649622], [8.463859, 0.0, 1.274091], [11.768023, 0.0, 6.061551], [15.246239, -0.0, 10.780966], [0.736803, 1.543, 1.28522], [4.287978, 1.543, 5.999028], [7.772513, 1.543, 10.718547], [10.216637, 0.0, 3.417406], [13.685513, 0.0, 8.098538], [17.172198, 0.0, 12.809084], [2.631566, 1.543, 3.475764], [6.126507, 1.543, 8.218239], [9.67135, 1.543, 12.920059], [5.065464, -0.0, 3.842041], [8.554677, 0.0, 8.566882], [12.079407, 0.0, 13.27529], [12.70861, 1.543, 3.523925], [16.209677, 1.543, 8.278796], [4.700979, 1.543, 12.996595], [15.322967, -0.0, 3.609014], [3.824202, 0.0, 8.328497], [7.260813, -0.0, 13.011576], [7.403912, 1.543, 3.671377], [10.859179, 1.543, 8.447333], [14.367297, 1.543, 13.174357], [11.035446, 0.0, 28.357569], [8.51548, 0.0, 4.718222], [12.008707, 0.0, 9.432416], [18.613635, 1.543, 28.428824], [1.291989, 1.543, 4.719936], [4.766602, 1.543, 9.427605], [13.450697, -0.0, 4.702009], [16.957817, 0.0, 9.442612], [5.419561, -0.0, 14.183776], [5.694806, 1.543, 4.764871], [9.177992, 1.543, 9.510463], [12.698456, 1.543, 14.21492], [15.000998, -0.0, 1.812209], [3.548924, 0.0, 6.52154], [7.016172, -0.0, 11.207829], [7.56429, 1.543, 1.803053], [10.900233, 1.543, 6.59801], [14.383735, 1.543, 11.321752], [3.459952, 0.0, 2.931284], [6.943747, 0.0, 7.659614], [10.482561, 0.0, 12.35396], [11.038044, 1.543, 2.825187], [14.557899, 1.543, 7.57843], [3.051906, 1.543, 12.297232], [13.608873, -0.0, 15.25351], [17.156013, 0.0, 19.975535], [5.640598, -0.0, 24.719674], [6.526527, 1.543, 15.216873], [9.85682, 1.543, 19.914104], [13.347883, 1.543, 24.652228], [8.835524, 0.0, 15.155827], [12.233857, 0.0, 19.945581], [15.733676, 0.0, 24.695076], [16.226172, 1.543, 15.36562], [4.834099, 1.543, 20.083838], [8.326895, 1.543, 24.809016], [3.7383, -0.0, 15.50167], [7.397053, 0.0, 20.176332], [10.888655, 0.0, 24.912474], [11.311998, 1.543, 15.439369], [14.731909, 1.543, 20.180568], [18.212831, 1.543, 24.913336], [5.751388, -0.0, 17.557197], [9.248881, 0.0, 22.323069], [12.750815, 0.0, 27.069772], [13.053053, 1.543, 17.69047], [16.526544, 1.543, 22.406025], [19.961707, 1.543, 27.154268], [15.529129, 0.0, 17.926404], [19.005832, 0.0, 22.662297], [7.462603, -0.0, 27.418027], [8.240289, 1.543, 17.919939], [11.706216, 1.543, 22.630419], [15.21556, 1.543, 27.367362], [10.61196, 0.0, 17.872848], [14.086363, 0.0, 22.612825], [17.635003, 0.0, 27.387029], [17.946701, 1.543, 17.885996], [6.460742, 1.543, 22.573553], [9.934521, 1.543, 27.302418], [15.514473, -0.0, 14.177844], [4.083181, 0.0, 18.906902], [7.560343, -0.0, 23.651326], [8.208054, 1.543, 14.112922], [11.580261, 1.543, 18.916353], [15.076652, 1.543, 23.667351], [8.900195, 0.0, 18.914642], [12.364112, 0.0, 23.631213], [15.893335, 0.0, 28.352014], [16.191194, 1.543, 18.927509], [19.680891, 1.543, 23.636874], [8.138391, 1.543, 28.401292], [10.469861, 0.0, 15.996838], [13.897941, 0.0, 20.745571], [17.403281, 0.0, 25.51871], [17.893667, 1.543, 16.047454], [6.529919, 1.543, 20.712941], [10.017745, 1.543, 25.44721], [13.875185, -0.0, 17.104656], [17.357622, 0.0, 21.835389], [5.806021, -0.0, 26.595276], [6.637429, 1.543, 17.068636], [10.088541, 1.543, 21.765991], [13.588585, 1.543, 26.506035]]}}, "run_times": ["r²SCAN relaxation of a strained layer in the DFT code, 2 runs (20 atoms): 41 to 70 s each on 16 vCPUs (AMD EPYC, Intel Xeon).", "r²SCAN bands and permittivity of a strained layer in the DFT code, 2 runs (20 atoms): 66 to 94 s each on 16 vCPUs (AMD EPYC, Intel Xeon).", "r²SCAN, HSE06, dielectric-dependent hybrid and spin–orbit levels of a strained layer in the DFT code, 2 runs (20 atoms): 42 to 138 s each on 16 vCPUs (AMD EPYC, Intel Xeon).", "r²SCAN relaxation of the superlattice (120 atoms): 75 s on 16 vCPUs (AMD EPYC)."]}